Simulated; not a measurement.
{"formula": "HfPdAg", "space_group": "I4mm", "property": "plasma frequency and Fermi velocity", "method": {"name": "r²SCAN", "program": "The DFT code and BoltzTraP2 26.3.1", "known_error": "In our tests on 28 metals, its plasma frequencies missed the measured ones by 13% in the median and were mostly too high, most of all in the magnets Fe and FeSn, at 1.7 and 2.6 times the measured."}, "notes": ["BoltzTraP2 interpolated the bands from 338 irreducible k-points. The sums over the Fermi surface are at 300 K, without spin–orbit coupling. The plasma frequency is Drude's, unscreened. All electrons are taken to have one mean free path λ, which isn't calculated. Correlations that make electrons heavier are left out."], "caution": "The crystal's structure or ground state is in some doubt; see the notes after the results.", "values": {"plasma_frequency_eV": 4.39, "rms_fermi_velocity_1e5_m_per_s": 6.15, "resistivity_times_mean_free_path_1e-16_ohm_m2": 16.4, "lowest_plasma_frequency_eV": 3.97, "highest_plasma_frequency_eV": 4.58, "resistivity_times_mean_free_path_along_best_axis_1e-16_ohm_m2": 15.3, "resistivity_times_mean_free_path_along_worst_axis_1e-16_ohm_m2": 19.1}, "structure": {"cell": {"a": 3.47, "c": 8.749}, "sites": [["Hf", "2a", 0, 0, 0], ["Pd", "2a", 0, 0, 0.3471], ["Ag", "2a", 0, 0, 0.6752]], "relaxed_in": "r²SCAN", "starting_structure": "a calculated one, made by putting other elements into a structure from the Materials Project or the Crystallography Open Database and relaxing it with the learned potential PET-OMat"}, "ground_state": {"method": "r²SCAN", "program": "dft", "energy_above_hull_meV_per_atom": 15, "magnetic_order": "none"}, "notes_on_the_results": {"notes": ["The plasma frequency is 4.58 eV in the ab plane and 3.97 along c, with a root mean square of 4.39. On their own k-mesh, these sums have 0.34 states per eV and atom at the Fermi level.", "The resistivity times λ is 15.3 × 10⁻¹⁶ Ω m² in the ab plane and 19.1 along c, with a harmonic mean of 16.4.", "The remaining notes are on the crystal's structure and ground state.", "The crystal lies 15 meV per atom above another structure of this formula, one from OQMD in space group Cmcm."]}, "run_times": {"this_property": ["r²SCAN single point with band energies, 3 runs (3 atoms, 864 k-points): from 14 s (bands at 153 k-points) to 21 s (bands at 338 k-points) on 4 vCPUs (AMD EPYC), summing to 50 s.", "BoltzTraP2, band interpolation and Boltzmann transport, 2 runs (3 atoms, 1 band): 6 s (153 irreducible k-points) and 7 s (338 irreducible k-points) on 4 vCPUs (AMD EPYC).", "Together these used 4.2 vCPU-minutes."]}}